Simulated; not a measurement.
{"formula": "C16H12O5Zn", "space_group": "P2/c", "property": "Bader charges", "method": {"name": "r²SCAN+rVV10, with Bader's analysis of the density", "program": "our DFT code", "known_error": "In our tests on over 100 crystals, our DFT code's and VASP's mean charges of an element differed by 0.01 e in the median, and by about 0.3 e at most, in perchlorates, where our DFT code's match a calculation with all the electrons."}, "notes": ["Sites are numbered by element in the order of the structure's list, and are given only where an element's atoms differ by 0.05 e or more.", "A Bader charge is not an oxidation state: in a salt it's usually smaller, and in an alloy it also counts how the atoms share the space.", "Our own script averages the atoms' charges, and gives any maximum of the density on a bond between two like atoms of a non-metal or metalloid to those atoms.", "The remaining notes are on the crystal's structure and ground state.", "The gap in r²SCAN+rVV10 is typically 20 to 30% too narrow, by our tests."], "values": {"mean_charges_e": {"Zn": 1.44, "H": 0.16, "C": 0.19, "O": -1.27}, "charges_of_unlike_sites_e": {"H1": 0.65, "H2": 0.09, "H3": 0.09, "H4": 0.06, "H5": 0.03, "H6": 0.04, "C1": 1.69, "C2": -0.02, "C3": -0.02, "C4": -0.03, "C5": -0.03, "C6": -0.06, "C7": -0.01, "C8": -0.03, "O1": -1.28, "O2": -1.29, "O3": -1.24}, "mean_basin_volumes_Å3": {"Zn": 9.9, "H": 5.6, "C": 10.3, "O": 16.0}}, "structure": {"cell": {"a": 14.733, "b": 6.33, "c": 7.013, "beta": 92.39}, "sites": [["Zn", "2e", 0, 0.1902, 0.25], ["H", "4g", 0.0268, 0.4035, 0.6565], ["H", "4g", 0.1728, 0.4626, 0.4507], ["H", "4g", 0.2834, 0.1146, 0.179], ["H", "4g", 0.3264, 0.3963, 0.9164], ["H", "4g", 0.4389, 0.0238, 0.6421], ["H", "4g", 0.4604, 0.2835, 0.9467], ["C", "4g", 0.1253, 0.083, 0.5916], ["C", "4g", 0.2184, 0.1659, 0.569], ["C", "4g", 0.2315, 0.3682, 0.4943], ["C", "4g", 0.2938, 0.0421, 0.6217], ["C", "4g", 0.3181, 0.4467, 0.4751], ["C", "4g", 0.3804, 0.1204, 0.6005], ["C", "4g", 0.3948, 0.3248, 0.5295], ["C", "4g", 0.4874, 0.4006, 0.5202], ["O", "2e", 0, 0.5012, 0.25], ["O", "4g", 0.0572, 0.1936, 0.538], ["O", "4g", 0.1181, 0.0972, 0.1678]], "relaxed_in": "r²SCAN+rVV10", "starting_structure": "a measured one from the Crystallography Open Database"}, "ground_state": {"method": "r²SCAN+rVV10", "program": "our DFT code", "energy_above_hull_meV_per_atom": 159, "magnetic_order": "none"}, "run_times": {"this_property": ["Our DFT code, r²SCAN+rVV10 single point with Bader charges (68 atoms, 60 k-points): 43 s on 16 vCPUs (AMD EPYC)."]}}